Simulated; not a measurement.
{"step": "SiH3OC(CH3)(CHC(CH3)(O))* → acac* + SiH3*", "abbreviations": {"acac": "acetylacetonate, C5H7O2"}, "face": "NiSi(010)", "about": "Part of a network of reactions for the thermal atomic layer deposition of NiSi on itself. The slab was cut from the crystal at rev-vdW-DF2's lattice (a = 5.156, b = 3.364, c = 5.600 Å), and is 6.7 Å thick, with its lowest 40% of atoms held and Ni and Si outermost. In rev-vdW-DF2 its surface energy is 16% above that of the lowest face that was tried, (111), at chemical potentials midway between those of the film's equilibria with its two neighbouring solids. In rev-vdW-DF2's tests of this slab with Cl, CO and an adatom, a finer k-mesh than the energies' moved an energy of adsorption by up to 0.01 eV (0.9%), a wider cell (where the site was the same) by 0.05 eV (3.9%), and more held layers by 0.03 eV (2.3%), where the percentages are of those energies' mean size. Large adsorbates in the wide cell also shift the top atoms sideways, by up to 0.5 Å, which those tests don't cover. ", "method": "Plane-wave PAW DFT in our DFT code. rev-vdW-DF2 made the structures and vibrations, from starts that learned potentials proposed, and r²SCAN+rVV10, optB88-vdW and RPBE are single points on those structures. optB88-vdW is close kin to rev-vdW-DF2, so their agreement shows little, and RPBE has no dispersion, so it binds large fragments too weakly. A star marks what is adsorbed. Each fragment is alone in its cell on a clean face, where a film that grows is crowded and rough. Energies are electronic, with no zero-point energy unless they say so. The slab is Ni40Si40, with its lowest 32 atoms held, in a cell of 1.16 nm² by 25 Å, with a dipole correction. Its k-mesh is 2×2 shifted for structures and 3×3 shifted for energies, which are extrapolated from a Gaussian smearing of 0.2 eV. Each energy had a search for lower electronic states. rev-vdW-DF2's also tested for a magnet, and the other methods have spin only where it found one. Wavenumbers are with the slab held still, so by the reduced mass the stretch of a bond to one of its atoms is too low, by up to about half where that atom is much the lighter. Reactants and products are each at their lowest found, and apart, from runs that aren't among those timed here. For a metal complex that any cycle doses, a whole silane, H2, O2, O3 and N2O, that is only among the forms in which it lands from the gas. Free molecules and solids were relaxed in rev-vdW-DF2 too, in cells and meshes of their own, and each method has one cutoff for them and the slab. Atoms count as bonded within 1.22 times the sum of their covalent radii plus 0.1 Å, and hollows of different stacking aren't told apart.", "search": "The learned potential PET-MAD began 18 scans and 40 guesses with the bonds half made, and refined the lowest, which it also tried at 24 other places. Another learned potential climbed from 32 copies of the lowest tops. DFT tried 4 of the lowest paths, and a lower one may exist. Moves between sites and conformers are taken to be faster than the step. One calculator jumped between all these structures, which is the likely cause of any warning on its trajectory's energy.", "known_errors": ["Against 15 barriers of small molecules on Ru, Rh, Ir and NiAl, derived from measurements (three are those of functionals that match molecular beams, one of them RPBE), the mean absolute error was 0.41 eV (46% of the mean size) in rev-vdW-DF2, 0.50 (55%) in r²SCAN+rVV10, 0.35 (39%) in optB88-vdW and 0.16 (18%) in RPBE. On average rev-vdW-DF2 put the 7 from the gas 0.56 eV (77%) too low, the 5 splittings on the surface 0.29 eV (31%) too low and the 3 recombinations 0.28 eV (22%) too high. In rev-vdW-DF2, 29 differences between them of over 0.2 eV (0.87 on average) were 58% off, and 86% had the right sign. So rev-vdW-DF2 missed our pass mark (0.2 eV and 25%, with differences under 50% off and 85% right in sign). RPBE met it. Trends between faces are barely tested. No measured case had a halogen, a precursor or a large ligand, or was on Mo or a silicide.", "A random 162 steps were searched again on PET-MAD alone, about three times as hard and from another seed. In rev-vdW-DF2 its top was over 0.1 eV lower (about 14% of a typical barrier) in 24, and that much higher in 11. Only 10 of the lower ones were converged saddles that lead to the products, and those were at most 0.5 eV lower.", "As a test of the program alone, VASP made r²SCAN+rVV10 single points on the same structures for 1099 steps of smaller fragments without spin. Its barriers differed from our DFT code's by a mean 0.004 eV (0.6% of their mean size), and by at most 0.03."], "outcome": "The top is a saddle that was converged on DFT's forces, with a negative curvature along its mode. DFT relaxations from its two sides gave the structures before and after it. Those could stop at 0.05 eV/Å, so either may be a shelf and no true minimum.", "top_above_the_reactants_eV": {"rev-vdW-DF2": 0.7, "r²SCAN+rVV10": 0.88, "optB88-vdW": 0.6, "RPBE": 0.47, "range": "0.41 eV, 62% of their mean size (0.28 eV without RPBE)"}, "top_above_the_free_molecule_eV": {"rev-vdW-DF2": -2.39, "r²SCAN+rVV10": -2.85, "optB88-vdW": -2.31, "RPBE": -0.54, "range": "2.31 eV, 114% of their mean size (0.54 eV without RPBE)", "signs": "agree"}, "reaction_energy_eV": {"rev-vdW-DF2": -0.41, "r²SCAN+rVV10": -0.42, "optB88-vdW": -0.49, "RPBE": -0.67, "range": "0.26 eV, 52% of their mean size (0.08 eV without RPBE)", "signs": "agree"}, "rates": {"about": "By transition-state theory, at kT/h over the highest in free energy of the top and the two sides, with no tunnelling, diffusion or count of equivalent paths. Where two fragments meet, a constant is per site, and is to be multiplied by both coverages. The adsorbate's atoms vibrate harmonically on a rigid slab, with imaginary modes and those under 50 cm⁻¹ raised to that, which understates the entropy of what is loosely bound.", "°C": [200, 300, 400], "forward": {"rev-vdW-DF2_zero_point_change_to_the_top_eV": 0.0, "rev-vdW-DF2_prefactor_over_the_top_at_300_°C_per_s": "5.1e+13", "log10_rate_constant_per_s": {"rev-vdW-DF2": [6.2, 7.6, 8.6], "r²SCAN+rVV10": [4.3, 6.0, 7.2], "optB88-vdW": [7.2, 8.4, 9.3], "RPBE": [8.6, 9.6, 10.3], "range": [4.3, 3.6, 3.1], "range_without_RPBE": [2.9, 2.4, 2.1]}}, "backward": {"rev-vdW-DF2_zero_point_change_to_the_top_eV": -0.02, "rev-vdW-DF2_prefactor_over_the_top_at_300_°C_per_s": "4.5e+12", "log10_rate_constant_per_s": {"rev-vdW-DF2": [1.0, 3.0, 4.5], "r²SCAN+rVV10": [-1.0, 1.4, 3.1], "optB88-vdW": [1.2, 3.2, 4.6], "RPBE": [0.7, 2.8, 4.3], "range": [2.2, 1.8, 1.5], "range_without_RPBE": [2.2, 1.8, 1.5]}}, "from_the_gas": {"about": "Of an ideal gas that is trapped at every collision, and then either leaves or takes this step, on 15 sites a nm².", "collisions_per_site_and_s_at_10_Pa": [7100.0, 6400.0, 5900.0], "log10_chance_per_collision": {"rev-vdW-DF2": [0.0, 0.0, 0.0], "r²SCAN+rVV10": [0.0, 0.0, 0.0], "optB88-vdW": [0.0, 0.0, 0.0], "RPBE": [-1.6, -2.6, -3.3], "range": [1.6, 2.6, 3.3], "range_without_RPBE": [0.0, 0.0, 0.0]}}}, "in_rev-vdW-DF2": {"apart": {"SiH3OC(CH3)(CHC(CH3)(O))*": "C to 1 Ni and 1 Si; O to 1 Si; C to 1 Si (×2); Si to 2 Ni and 1 Si; H to 1 Ni (×2)", "acac*": "C to 1 Ni and 1 Si; O to 1 Si (×2); C to 1 Ni; C to 1 Si", "SiH3*": "Si to 1 Ni and 1 Si; H to 1 Ni"}, "along_the_path": {"before": {"eV_against_the_top_on_the_structures_mesh": -0.23, "parting_O14–Si15_Å": 1.84, "bonded": "O to 1 Si (×2); C to 1 Ni; C to 1 Si; Si to 1 Ni and 1 Si; H to 1 Ni"}, "top": {"eV_against_the_top_on_the_structures_mesh": 0.0, "parting_O14–Si15_Å": 2.31, "bonded": "O to 1 Si (×2); C to 1 Ni; C to 1 Si; Si to 1 Ni and 1 Si; H to 1 Ni"}, "after": {"eV_against_the_top_on_the_structures_mesh": -0.83, "parting_O14–Si15_Å": 3.13, "bonded": "O to 1 Si (×2); C to 1 Ni; C to 1 Si; Si to 2 Ni; H to 1 Ni"}}, "at_the_top": {"bonds_to_the_slab_Å": {"O6–Si(s)": [1.74], "C7–Ni(s)": [2.23], "C9–Si(s)": [1.98], "O14–Si(s)": [1.72], "Si15–Ni(s)": [2.23], "Si15–Si(s)": [2.68], "H18–Ni(s)": [1.62]}, "own_bonds_Å": {"C1–C5": 1.5, "C5–O6": 1.37, "C5–C7": 1.39, "C7–C9": 1.52, "C9–C10": 1.52, "C9–O14": 1.44, "Si15–H16": 1.49, "Si15–H17": 1.5, "Si15–H18": 1.68}, "bader_charge_e": -1.86, "bader_charges_e": {"C1": 0.02, "C5": 0.52, "O6": -1.34, "C7": -0.12, "C9": -0.07, "C10": 0.03, "O14": -1.33, "Si15": 2.03}, "work_function_eV": {"clean": 5.01, "with_it": 4.16}, "d_band_centre_of_the_bonded_atoms_when_clean_eV": -1.77, "largest_move_of_a_slab_atom_Å": 0.41, "wavenumbers_cm-1": "142i 94 104 121 167 182 192 218 223 255 286 290 304 328 350 405 429 473 489 557 578 597 665 736 783 834 859 918 938 997 1005 1019 1067 1095 1129 1153 1290 1348 1351 1403 1417 1425 1430 1494 1504 2113 2156 2912 2922 2959 2990 3013 3033 3045", "structure_Å": "C1 0.00 0.00 2.85; H2 0.48 0.44 3.74; H3 -0.48 0.82 2.29; H4 -0.77 -0.71 3.17; C5 1.07 -0.67 2.03; O6 1.99 0.18 1.49; C7 1.22 -2.05 2.05; H8 0.49 -2.56 2.69; C9 2.42 -2.91 1.72; C10 2.78 -3.86 2.85; H11 3.05 -3.29 3.76; H12 1.93 -4.51 3.09; H13 3.63 -4.49 2.55; O14 3.59 -2.13 1.41; Si15 5.21 -0.66 2.16; H16 4.16 -0.44 3.20; H17 6.40 -1.22 2.87; H18 5.41 0.94 1.69; Si(s) 1.56 1.06 0.05; Ni(s) 0.03 -2.06 0.17; Si(s) 1.72 -3.71 0.05; Si(s) 3.96 -1.39 -0.10; Ni(s) 5.50 0.33 0.19"}}, "doubts": ["Some of these results are doubtful; see the notes after them."], "notes_on_the_results": {"doubts": ["SiH3* has a pose 0.10 eV lower in rev-vdW-DF2 that counts as broken, though its Si–H distance is only 2.08 Å, so its energy depends on where a bond is taken to end."]}, "run_times": ["a search for a fragment's poses with the learned potential PET-MAD (98 atoms): 1,365 s on 16 vCPUs (Intel Xeon).", "a search for a step's saddles with the learned potential PET-MAD (98 atoms): 1,845 s on 16 vCPUs (AMD EPYC).", "rev-vdW-DF2 search for a saddle and its ends in our DFT code, with the learned potential PET-MAD choosing the steps, 2 runs (98 atoms): 357 to 1,685 s each on 16 vCPUs (AMD EPYC).", "rev-vdW-DF2 relaxation of a slab in our DFT code (80 atoms): 40 s on 16 vCPUs (Intel Xeon).", "rev-vdW-DF2 single point on a slab in our DFT code, with a search for lower electronic states, 3 runs (80 to 98 atoms): 38 to 545 s each on 16 vCPUs (AMD EPYC, Intel Xeon).", "r²SCAN+rVV10 single point on a slab in our DFT code, with a search for lower electronic states, 2 runs (80 to 98 atoms): 160 to 477 s each on 16 vCPUs (AMD EPYC, Intel Xeon).", "optB88-vdW single point on a slab in our DFT code, with a search for lower electronic states, 2 runs (80 to 98 atoms): 35 to 73 s each on 16 vCPUs (AMD EPYC).", "RPBE single point on a slab in our DFT code, with a search for lower electronic states, 2 runs (80 to 98 atoms): 28 to 58 s each on 16 vCPUs (AMD EPYC, Intel Xeon).", "searches for saddles and their ends with a learned potential, and not DFT (98 atoms): 15 s on one shared H100.", "rev-vdW-DF2 force constants of an adsorbate by finite differences in our DFT code, 3 runs (98 atoms): 535 to 1,609 s each on 16 vCPUs (AMD EPYC, Intel Xeon)."]}